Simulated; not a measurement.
{"formula": "PbPaWO6", "space_group": "P-31c", "property": "refractive index and optical absorption", "method": {"name": "r²SCAN by independent particles, moved to HSE06's gap, without excitons, local fields, phonons or spin–orbit coupling", "program": "dft", "known_error": "In our test on PbTe, whose gap spin–orbit coupling nearly closes, this method falsely made it a solar cell of 28% efficiency."}, "notes": ["Spin–orbit coupling, which is left out, may change the gap and this spectrum.", "The onsets share the error of HSE06's gap. In our one test on a magnet of a 4d or 5d metal HSE06's gap was about 2 eV wider than the measured one, and in 44 magnetic insulators of 3d metals it missed by 0.7 eV on average.", "Coordinates of k are in the reciprocal axes of the conventional cell.", "The remaining notes are on the crystal's structure and ground state.", "Few compounds of Pa have been made, so a missing competing phase is likelier than usual.", "The magnetic orders were compared without spin–orbit coupling, which is strong on W, and can change which is lowest.", "r²SCAN can choose the wrong magnetic order, or give one to a crystal that really has none."], "caution": "Some of these results are doubtful; see the notes after them.", "structure": {"cell": {"a": 5.65, "c": 10.186}, "sites": [["Pb", "2b", 0, 0, 0], ["Pa", "2c", "1/3", "2/3", 0.25], ["W", "2d", "2/3", "1/3", 0.25], ["O", "12i", 0.0285, 0.3857, 0.6459]], "relaxed_in": "r²SCAN", "starting_structure": "a calculated one from the Alexandria database"}, "values": {"refractive_index_at_long_wavelengths": 2.49, "electronic_permittivity": 6.18, "refractive_index_at_589_nm": 3.02, "refractive_index_at_589_nm_by_polarisation": {"across c": 3.4, "along c": 2.09}, "birefringence_at_long_wavelengths": 0.389, "birefringence_at_589_nm": 1.308, "abbe_number": null, "onset_of_direct_absorption_at_1_per_μm_eV": 1.13, "onset_above_band_gap_eV": 0.12, "onset_of_direct_absorption_at_10_per_μm_eV": 1.45, "direct_absorption_at_589_nm_per_μm": 0.37, "efficiency_of_an_ideal_solar_cell_0.5_μm_thick_by_direct_absorption_percent": 25.6}, "ground_state": {"method": "r²SCAN", "program": "dft", "energy_above_hull_meV_per_atom": 150, "magnetic_order": "ferromagnetic", "kind_of_order_is_decided_in_this_method": false}, "notes_on_the_results": {"notes": ["Spin–orbit coupling takes much of r²SCAN's gap, so this spectrum, which lacks it, may be far from the real one.", "Every transition is moved up by 0.89 eV, which makes the least direct gap 1.09 eV, as in HSE06. The band gap in HSE06 is 1.01 eV, and without phonons nothing is absorbed between the two.", "The transition across r²SCAN's least direct gap, at a point near k = (0.67, −0.33, 0.29), is weak: its Kane energy 2|p|²/m is 0.01 eV, as a mean over polarisations (0.02 across c and 0.00 along c). That is summed over the 2 transitions within about 0.03 eV of the lowest. No transition at that point up to 3.0 eV higher has a mean Kane energy of 1 eV.", "The polarisations' onsets lie close together: their spread, from where one reaches 1 per μm to where all do, is 0.06 eV.", "Up to 8 eV, the mean ε₂, smoothed by 0.1 eV, has 7 peaks, of which the lowest in energy and the most prominent are 3.8 at 1.5 eV, 5.6 at 2.3 eV, 4.2 at 4.6 eV and 5.8 at 6.2 eV.", "Light of 589 nm lies above the direct gap, so the index there is the real part of a complex one, which we haven't tested and which can change fast with the wavelength. The mean index doesn't rise from 656 nm to 486, where it is 2.38 and 1.80, so it has no Abbe number.", "Sunlight (AM1.5G) offers 47.7 mA/cm² above the band gap of 1.01 eV, of which a film 500 nm thick on a mirror, with no reflection at its front, absorbs 39.0 by direct transitions. With only the radiative loss of a perfect absorber with that gap, a film's efficiency would be 25.6%. That is as uncertain as the absorption near the edge.", "The shift exceeds the gap that it corrects, so the strength of the absorption near the edge is uncertain. Where that absorption is strong, the index is uncertain too, even at long wavelengths. In a magnet one shift for all transitions is crude, and those within an ion's own shell, which colour many such crystals, are missing. With Pb and Pa, spin–orbit coupling could lower the edge by anything from almost nothing to about 1.2 eV, and no value from this spectrum is corrected for that. If p, d or f levels of Pb, Pa and W form a band edge, spin–orbit coupling mixes them, which can brighten a weak or forbidden transition, though not one that parity forbids. r²SCAN misplaces the f levels of Pa, so the transitions from or to them are unreliable.", "HSE06 can hold up moments and open a false gap in a compound of a 4d or 5d metal that is really a metal, as many ruthenates and molybdates are.", "The remaining notes are on the crystal's structure and ground state.", "The magnetic order is undecided, since the lowest states are too close to rank with confidence.", "The W ions lie on a symmetry axis and, by a rough count from the net moment, may have their d level partly filled, and no run started from a Jahn–Teller distortion that alternates from ion to ion. So r²SCAN could have missed a gap that needs such a distortion, or an order of the orbitals or charges.", "Without a U, the gap in r²SCAN of a compound with moments on an open d shell can be several times too narrow."]}, "run_times": {"this_property": ["HSE06 single point with band energies (18 atoms, 32 k-points, bands at 2 k-points, spin-polarised): 2.2 min on 16 vCPUs (Intel Xeon).", "r²SCAN single point with independent-particle optics, 2 runs (18 atoms, 384 k-points, spin-polarised): 45 s (1 k-point for the optics, 56 empty bands) and 15 min (93 empty bands, k·p interpolation between the k-points) on 16 vCPUs (Intel Xeon).", "Together these used 4.9 vCPU-hours."]}}